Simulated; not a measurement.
{"material": "amorphous SiO₂/largely crystalline HfO₂ with an oxide layer of 75% Yb and 25% Ta", "family": "dipole layers between amorphous silica and largely crystalline hafnia", "design": {"dopant": "Yb", "codopant": "Ta", "share": 25}, "added_cations_1e14_per_cm2": {"Ta": 1.81, "Yb": 5.44}, "method": "Learned potentials made this structure. NEP89 quenched the two films, and PET-MAD relaxed them, and then, with every mass set to 25 u, melted the middle of the stack at 5000 K, held it at 3200 K for 4.5 ps, cooled it to 1400 K in 9 ps and then to 100 K, and relaxed it. r²SCAN in VASP at 420 eV (PAW, Γ point, dipole correction) then relaxed it for up to 12 steps, towards 0.12 eV/Å. Atoms tagged 0 stayed where the potentials put them, and those tagged 2 moved as one body. A threshold shift is the vacuum step of a blank, which is the same stack with a layer of HfO₂, less this stack's. The learned potential is poor for open 4f shells, so it melted Lu in place of Yb, and only the DFT relaxation tells the two apart. There Yb is trivalent, with its 4f electrons held in the core, so their levels are left out of the gap. Our DFT code has no PAW file of Eu, Gd or Yb with 4f in the core, so VASP calculated these cells. The undoped ones are our DFT code's.", "check_against_measurements": "This method missed its check: for six elements, differences between mean shifts were 0.32 V off, where 0.25 was allowed and predicting no change gives 0.44. That supports a large change's direction, and not its size. The other quantities are unchecked. No measured shift was compared for Yb.", "limits": "There is no silicon channel, gate metal or fixed charge, and the layer was put at the interface by hand. The potentials have no explicit long-range electrostatics. PET-MAD's energies favour large dipoles more than r²SCAN's do, so it probably exaggerates differences between layers. The slab's free faces can set its gap. The melt's height is fixed by an assumed volume for each oxide, which the added thickness mostly repeats.", "note": "This is one small glass. Its step scatters from glass to glass by 0.6 to 1.2 V, depending on the layer, so only the mean of many is a prediction. A state's shares are of its weight inside VASP's PAW spheres, and another division would give other shares.", "zero_of_the_shifts": "The blank only adds HfO₂ to HfO₂, which should shift nothing, yet its vacuum step lies 0.26 ± 0.05 V from that of the stack with no layer, for an unknown cause. So the zero of these shifts is unsure by about that much, and those from the blank were mostly more negative than the measured ones.", "threshold_shift_of_all_cells_V": {"mean": 0.003, "standard_error": 0.075, "cells": 128, "mean_from_the_stack_with_no_layer": 0.268}, "r2SCAN": {"vacuum_step_hafnia_less_silica_eV": -1.847, "slab_gap_eV": 3.908, "highest_filled_state_shares": {"O": 0.94, "Si": 0.0, "Hf": 0.05, "Yb": 0.0, "Ta": 0.0}, "lowest_empty_state_shares": {"O": 0.18, "Si": 0.0, "Hf": 0.82, "Yb": 0.0, "Ta": 0.0}, "threshold_shift_V": 0.557, "largest_force_left_eV_per_angstrom": 0.278, "dopants": {"Ta": {"effective_coordination_number": 4.83, "oxygen_bond_angstrom": 1.918, "share_of_its_oxygens_on_Si": 0.1, "share_of_its_oxygens_on_Hf": 0.5}, "Yb": {"effective_coordination_number": 5.18, "oxygen_bond_angstrom": 2.203, "share_of_its_oxygens_on_Si": 0.5, "share_of_its_oxygens_on_Hf": 0.38}}, "Si_O_Si_bridges": 43, "oxygens_on_one_Si": 11, "O_O_bonds": 0}, "structure_from_the_learned_potentials": {"cell_angstrom": [10.5, 10.5, 29.0], "elements": "O O O Si O Si Si Si Si O O O Si O O Si O O Si O Si O O Si O Si O Si O Si O O O O O Si O O Si O Si O O O O O O Si O O O O O O O Si O Si Si Si Si O Si O O O O O Si O O O O Hf O Hf Hf O O O O O O O O O Hf Hf O O O Hf O Hf O O O O Hf O Hf O O O Hf O Hf Hf O O O O Hf Hf Hf O Hf Hf O Hf O O O Hf Hf Hf O O O Hf O Hf O O O O O O O O Hf O O O O Yb Ta Ta Yb O O O Yb O Yb O O O Yb O O O O O Yb O", "tags": "1010011110010111110000110000100011111101010100100001000111101011010101002212212212222111212111222221221121112122122111121111221212211121211112221111111111111111111111", "positions_angstrom": [[2.349, 5.061, 10.421], [8.64, 5.703, 7.465], [2.325, 9.832, 9.024], [5.654, 4.928, 6.655], [6.681, 10.021, 8.764], [6.124, 1.036, 9.053], [9.325, 7.269, 15.365], [2.462, 4.431, 11.948], [1.429, 4.72, 9.125], [6.353, 4.644, 8.101], [8.553, 8.902, 7.346], [1.466, 3.104, 11.833], [1.719, 0.686, 8.446], [8.084, 0.354, 12.002], [7.357, 6.083, 11.749], [9.258, 9.916, 11.44], [4.813, 1.005, 10.05], [9.526, 2.115, 11.183], [2.967, 1.622, 5.876], [2.766, 3.223, 5.566], [8.082, 9.222, 8.844], [2.188, 3.916, 7.934], [7.688, 7.813, 9.617], [0.466, 2.584, 10.645], [8.873, 7.211, 5.318], [7.969, 4.474, 8.312], [9.904, 9.843, 5.306], [2.728, 4.519, 6.519], [9.814, 5.364, 11.803], [0.227, 0.651, 5.846], [0.451, 7.987, 6.687], [4.494, 1.259, 5.383], [7.71, 3.505, 12.158], [9.222, 9.917, 9.802], [8.239, 4.549, 9.855], [2.632, 8.3, 9.392], [1.277, 1.477, 9.782], [6.276, 8.318, 11.854], [8.563, 2.838, 5.924], [3.792, 1.718, 12.739], [8.208, 5.837, 5.894], [7.281, 1.854, 9.853], [2.876, 1.287, 7.471], [6.181, 1.746, 12.134], [8.455, 3.114, 7.537], [5.592, 3.574, 5.79], [8.006, 8.112, 14.88], [9.53, 8.482, 6.133], [0.432, 0.506, 7.462], [6.58, 5.996, 5.847], [1.726, 0.815, 5.184], [1.552, 7.811, 10.484], [4.114, 5.325, 6.78], [0.811, 6.047, 8.473], [7.326, 1.817, 5.508], [7.56, 7.588, 11.206], [4.481, 9.988, 12.193], [4.771, 1.028, 11.68], [4.617, 8.434, 11.655], [1.43, 6.865, 7.221], [7.81, 1.919, 11.423], [1.761, 5.754, 6.07], [8.381, 4.827, 11.425], [0.219, 3.784, 9.592], [8.563, 4.352, 5.238], [4.079, 7.502, 12.815], [5.712, 1.647, 7.622], [4.119, 8.244, 10.136], [5.797, 2.002, 6.051], [8.944, 8.303, 11.824], [2.737, 7.598, 7.852], [9.898, 2.016, 5.542], [8.233, 2.993, 22.002], [9.707, 9.992, 23.387], [4.707, 1.108, 19.218], [9.709, 2.992, 23.387], [1.87, 8.242, 22.284], [9.896, 7.916, 19.647], [0.503, 4.74, 23.754], [2.983, 6.492, 21.999], [8.889, 5.777, 15.851], [5.704, 6.494, 21.805], [8.562, 1.243, 23.815], [3.31, 4.742, 23.813], [8.231, 6.495, 22.003], [4.694, 9.13, 18.58], [3.959, 2.787, 20.08], [2.854, 10.096, 19.104], [0.502, 8.243, 23.757], [2.049, 4.277, 19.964], [5.702, 9.992, 21.806], [6.396, 10.159, 19.298], [0.724, 2.679, 17.74], [8.743, 6.256, 19.804], [0.456, 2.991, 21.799], [5.751, 1.242, 23.762], [2.985, 2.992, 21.998], [8.562, 8.244, 23.816], [4.456, 2.991, 23.389], [7.165, 1.096, 20.279], [7.12, 1.244, 22.291], [3.309, 1.243, 23.812], [2.265, 1.433, 20.138], [2.597, 4.406, 16.179], [7.121, 4.743, 22.289], [9.609, 0.177, 15.19], [5.737, 6.361, 19.674], [9.66, 10.145, 19.938], [0.454, 9.991, 21.8], [9.794, 4.724, 19.432], [0.454, 6.493, 21.8], [8.563, 4.745, 23.814], [2.103, 2.512, 16.448], [7.118, 8.244, 22.292], [1.872, 4.741, 22.284], [9.733, 1.529, 20.013], [0.807, 8.06, 18.199], [2.952, 5.086, 18.251], [1.465, 6.285, 17.57], [4.454, 9.992, 23.39], [6.848, 8.129, 20.199], [3.383, 0.978, 16.612], [4.504, 4.723, 19.815], [5.297, 2.002, 17.068], [1.871, 1.243, 22.283], [9.707, 6.493, 23.386], [0.722, 10.121, 18.671], [5.751, 4.742, 23.759], [1.337, 1.975, 14.639], [4.454, 6.491, 23.389], [5.706, 2.992, 21.805], [7.011, 5.423, 16.456], [8.286, 9.74, 18.545], [4.285, 6.58, 18.164], [3.309, 8.242, 23.811], [6.167, 5.246, 14.585], [0.502, 1.243, 23.754], [3.615, 3.109, 18.037], [2.539, 8.891, 17.349], [6.372, 3.682, 17.149], [0.326, 3.08, 19.628], [2.982, 9.993, 22.0], [8.231, 9.993, 22.003], [5.75, 8.242, 23.764], [1.804, 5.497, 13.027], [0.52, 6.998, 12.113], [4.337, 8.2, 16.807], [0.53, 0.373, 14.065], [5.698, 7.315, 14.198], [2.18, 8.461, 20.005], [6.009, 7.232, 16.408], [5.005, 9.296, 15.354], [3.853, 0.382, 14.479], [0.124, 10.219, 12.269], [8.152, 9.713, 16.413], [5.157, 2.11, 15.082], [9.853, 8.149, 16.692], [7.389, 6.352, 18.308], [5.508, 3.454, 13.418], [7.127, 5.032, 20.296], [1.911, 9.802, 14.466], [3.984, 4.298, 12.375], [3.556, 7.091, 15.483], [0.091, 7.191, 14.336], [1.839, 6.061, 15.099], [6.503, 0.431, 17.267]]}, "structure_after_r2SCAN": {"cell_angstrom": [10.5, 10.5, 29.0], "elements": "O O O Si O Si Si Si Si O O O Si O O Si O O Si O Si O O Si O Si O Si O Si O O O O O Si O O Si O Si O O O O O O Si O O O O O O O Si O Si Si Si Si O Si O O O O O Si O O O O Hf O Hf Hf O O O O O O O O O Hf Hf O O O Hf O Hf O O O O Hf O Hf O O O Hf O Hf Hf O O O O Hf Hf Hf O Hf Hf O Hf O O O Hf Hf Hf O O O Hf O Hf O O O O O O O O Hf O O O O Yb Ta Ta Yb O O O Yb O Yb O O O Yb O O O O O Yb O", "tags": "1010011110010111110000110000100011111101010100100001000111101011010101002212212212222111212111222221221121112122122111121111221212211121211112221111111111111111111111", "positions_angstrom": [[2.232, 5.084, 10.434], [8.64, 5.703, 7.465], [2.366, 9.849, 9.007], [5.654, 4.928, 6.655], [6.681, 10.021, 8.764], [6.125, 1.027, 9.04], [9.478, 6.944, 15.021], [2.547, 4.28, 11.852], [1.383, 4.694, 9.098], [6.353, 4.644, 8.101], [8.553, 8.902, 7.346], [1.498, 3.011, 11.778], [1.719, 0.686, 8.446], [8.188, 0.272, 11.994], [7.385, 6.077, 11.773], [9.35, 9.846, 11.368], [4.81, 0.964, 10.023], [9.507, 2.126, 11.203], [2.967, 1.622, 5.876], [2.766, 3.223, 5.566], [8.082, 9.222, 8.844], [2.188, 3.916, 7.934], [7.744, 7.773, 9.566], [0.436, 2.55, 10.624], [8.873, 7.211, 5.318], [7.969, 4.474, 8.312], [9.904, 9.843, 5.306], [2.728, 4.519, 6.519], [9.8, 5.196, 11.83], [0.227, 0.651, 5.846], [0.451, 7.987, 6.687], [4.494, 1.259, 5.383], [7.617, 3.42, 12.145], [9.25, 9.919, 9.745], [8.202, 4.543, 9.864], [2.705, 8.323, 9.346], [1.241, 1.448, 9.768], [6.385, 8.356, 11.734], [8.563, 2.838, 5.924], [3.817, 1.57, 12.702], [8.208, 5.837, 5.894], [7.274, 1.821, 9.871], [2.876, 1.287, 7.471], [6.212, 1.533, 12.172], [8.455, 3.114, 7.537], [5.592, 3.574, 5.79], [8.19, 7.764, 14.428], [9.53, 8.482, 6.133], [0.432, 0.506, 7.462], [6.58, 5.996, 5.847], [1.726, 0.815, 5.184], [1.673, 7.825, 10.464], [4.114, 5.325, 6.78], [0.811, 6.047, 8.473], [7.326, 1.817, 5.508], [7.665, 7.554, 11.158], [4.448, 9.84, 12.108], [4.785, 0.886, 11.636], [4.725, 8.33, 11.495], [1.43, 6.865, 7.221], [7.825, 1.833, 11.43], [1.761, 5.754, 6.07], [8.338, 4.743, 11.448], [0.185, 3.745, 9.557], [8.563, 4.352, 5.238], [4.26, 7.262, 12.551], [5.712, 1.647, 7.622], [4.236, 8.245, 9.971], [5.797, 2.002, 6.051], [9.074, 8.229, 11.726], [2.737, 7.598, 7.852], [9.898, 2.016, 5.542], [8.468, 2.687, 21.598], [9.941, 9.686, 22.983], [5.211, 1.049, 18.927], [9.943, 2.686, 22.983], [2.104, 7.936, 21.88], [10.029, 7.676, 19.357], [0.737, 4.434, 23.35], [3.217, 6.186, 21.595], [9.009, 5.431, 15.436], [5.938, 6.188, 21.401], [8.796, 0.937, 23.411], [3.545, 4.436, 23.409], [8.466, 6.189, 21.599], [4.8, 8.962, 18.268], [4.216, 2.561, 19.752], [2.929, 9.923, 18.553], [0.736, 7.936, 23.354], [2.278, 4.016, 19.65], [5.937, 9.686, 21.402], [6.589, 9.84, 18.924], [1.11, 2.591, 17.356], [8.942, 5.984, 19.432], [0.69, 2.685, 21.395], [5.985, 0.935, 23.358], [3.219, 2.686, 21.595], [8.796, 7.938, 23.412], [4.691, 2.685, 22.985], [7.646, 0.627, 19.891], [7.354, 0.937, 21.887], [3.544, 0.937, 23.408], [2.573, 1.144, 19.732], [2.915, 4.251, 15.912], [7.356, 4.437, 21.885], [9.692, -0.137, 15.015], [5.962, 6.065, 19.309], [9.717, 9.913, 19.558], [0.688, 9.685, 21.396], [10.024, 4.487, 19.051], [0.688, 6.186, 21.396], [8.797, 4.438, 23.41], [2.563, 2.301, 16.16], [7.352, 7.937, 21.888], [2.106, 4.434, 21.88], [10.096, 1.262, 19.548], [0.972, 7.777, 17.95], [3.167, 4.853, 17.943], [1.644, 5.995, 17.312], [4.688, 9.685, 22.986], [7.037, 7.829, 19.814], [3.4, 0.518, 16.763], [4.712, 4.488, 19.52], [5.56, 1.757, 16.924], [2.105, 0.936, 21.879], [9.942, 6.186, 22.983], [0.838, 9.816, 18.242], [5.986, 4.435, 23.355], [1.703, 1.509, 14.507], [4.689, 6.184, 22.985], [5.94, 2.685, 21.401], [7.197, 5.168, 16.135], [8.425, 9.38, 18.145], [4.549, 6.298, 17.803], [3.544, 7.936, 23.407], [6.176, 5.014, 14.398], [0.736, 0.937, 23.351], [3.927, 2.905, 17.737], [2.687, 8.45, 16.921], [6.697, 3.344, 16.763], [0.579, 2.867, 19.212], [3.216, 9.686, 21.596], [8.465, 9.687, 21.599], [5.984, 7.936, 23.36], [1.994, 5.304, 12.995], [0.7, 6.714, 11.945], [4.56, 7.958, 16.488], [0.648, 0.057, 13.932], [5.906, 7.075, 13.891], [2.308, 8.172, 19.558], [6.337, 7.137, 16.128], [5.14, 9.11, 15.035], [3.785, 0.066, 14.307], [0.258, 10.19, 12.086], [8.185, 9.275, 16.048], [4.684, 1.997, 15.121], [9.924, 7.751, 16.408], [7.59, 6.026, 17.95], [5.407, 3.235, 13.377], [7.351, 4.731, 19.913], [1.971, 9.357, 14.222], [4.11, 4.078, 12.046], [3.923, 6.777, 15.148], [0.284, 6.964, 14.071], [2.04, 5.962, 15.013], [6.649, 0.11, 16.893]]}, "run_times": ["melt and quench of 2 cells with the learned potential PET-MAD, 64 runs (166 atoms): 2,061 to 5,567 s each on 4 vCPUs (AMD EPYC, Intel Xeon).", "r²SCAN relaxation in VASP, 128 runs (166 atoms): 935 to 7,889 s each on 16 vCPUs (AMD EPYC, Intel Xeon).", "HSE06 single point in VASP, 4 runs (166 atoms): 1,552 to 1,945 s each on 16 vCPUs (AMD EPYC)."]}